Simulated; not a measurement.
{"formula": "Ca2La2Rh3", "space_group": "R-3m", "property": "relaxed structure and formation energy", "method": {"name": "r²SCAN", "program": "dft", "known_error": "On alloys and other crystals with few anions or none in our tests, it missed measured formation enthalpies by 0.05 eV per atom and volumes by 1.5% on average. Its competing phases and elements may have used any of our builds. Put on one zero, their energies agreed within 0.13 meV per atom in nine of ten, but about one magnetic run in fifty ended in another state."}, "notes": ["A learned potential took the relaxation's first steps, and DFT finished it. No distortion of lower symmetry was looked for, except any that an order of spins or orbitals brings, so the crystal may be unstable against one.", "The hull is built from a list of measured and predicted phases of these elements, in the same method. Most of those were relaxed by a learned potential and then loosely by DFT, which in a few left the potential's cell as it was.", "In our tests the cohesive energies of 22 transition metals missed by 0.4 eV per atom on average, and a compound carries its elements' errors in proportion.", "The states at the Fermi level are averaged over about 0.1 eV.", "A label such as Rh1 counts that element's sites, in the structure's order.", "The formation energy is relative to fcc Ca, double hcp La and fcc Rh.", "Our list of phases has no other structure of this formula, so none was compared."], "structure": {"cell": {"a": 4.915, "c": 24.429}, "sites": [["Ca", "6c", 0, 0, 0.1281], ["La", "6c", 0, 0, 0.3796], ["Rh", "3a", 0, 0, 0], ["Rh", "6c", 0, 0, 0.2568]], "relaxed_in": "r²SCAN", "before_relaxation": {"source": "a calculated one from the Alexandria database", "space_group": "R-3m", "cell": {"a": 4.961, "c": 24.341}, "sites": [["Ca", "6c", 0, 0, 0.1283], ["La", "6c", 0, 0, 0.3793], ["Rh", "3a", 0, 0, 0], ["Rh", "6c", 0, 0, 0.2565]]}}, "values": {"formation_energy_eV_per_atom": -0.552, "energy_above_hull_meV_per_atom": 62, "cohesive_energy_eV_per_atom": 4.6, "band_gap_eV": 0.0, "states_at_fermi_level_per_eV_per_atom": 0.46, "unenhanced_sommerfeld_coefficient_mJ_per_K2_per_mol_of_atoms": 1.08, "density_g_per_cm3": 6.5, "volume_Å3_per_atom": 24.33, "magnetic_order": "none", "dimensions_of_bonding": 3, "is_polar": false, "nearest_neighbours_Å": {"La–Rh": 2.93, "Ca–Rh": 3.1}, "neighbours": {"Ca": "5 Rh (3 at 3.10, 1 at 3.13 and 1 at 3.14 Å), 3 Ca at 3.41 Å and 3 La at 3.47 Å", "La": "7 Rh (3 at 2.93, 1 at 3.00 and 3 at 3.05 Å), 3 Ca at 3.47 Å and 3 La at 3.63 Å", "Rh1": "6 La at 3.05 Å, 2 Ca at 3.13 Å and 6 Rh at 3.40 Å", "Rh2": "4 La (3 at 2.93 and 1 at 3.00 Å), 4 Ca (3 at 3.10 and 1 at 3.14 Å) and 3 Rh at 3.40 Å"}, "lowest_mixture_of_other_formulas": [{"formula": "LaRh", "space_group": "P6_3/mmc", "share_of_atoms": 0.534, "formation_energy_eV_per_atom": -0.812, "structure_is_from": "Alexandria"}, {"formula": "Ca5Rh2", "space_group": "C2/c", "share_of_atoms": 0.391, "formation_energy_eV_per_atom": -0.333, "structure_is_from": "Alexandria"}, {"formula": "CaLa3Rh8", "space_group": "R3m", "share_of_atoms": 0.074, "formation_energy_eV_per_atom": -0.662, "structure_is_from": "Alexandria"}], "energy_above_that_mixture_meV_per_atom": 62}, "notes_on_the_results": {"notes": ["No lower state came from starting with parallel spins."]}, "run_times": {"relaxation_and_ground_state": ["The learned potential PET-MAD, first guess at the structure, which DFT may not use (7 atoms): 16 s on 4 vCPUs (AMD EPYC).", "r²SCAN single point, 5 runs (7 atoms): from 5 s (196 k-points, light settings) to 10 s (196 k-points, spin-polarised, light settings) on 4 vCPUs (AMD EPYC), summing to 41 s.", "r²SCAN relaxation (7 atoms, 256 k-points, 6 steps): 19 s on 4 vCPUs (AMD EPYC).", "r²SCAN single point with band energies (7 atoms, 256 k-points, bands at 150 k-points): 18 s on 4 vCPUs (AMD EPYC).", "Together these used 6.3 vCPU-minutes."]}}